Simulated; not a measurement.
{"formula": "Sr2MgPd4Al3", "space_group": "P-4m2", "property": "relaxed structure and formation energy", "method": {"name": "r²SCAN", "program": "dft", "known_error": "On alloys and other crystals with few anions or none in our tests, it missed measured formation enthalpies by 0.05 eV per atom and volumes by 1.5% on average. Its competing phases and elements may have used one too. Put on one zero, their energies agreed within 0.13 meV per atom in nine of ten, but about one magnetic run in fifty ended in another state."}, "notes": ["A learned potential took the relaxation's first steps, and DFT finished it. No distortion of lower symmetry was looked for, except any that an order of spins or orbitals brings, so the crystal may be unstable against one.", "The hull is built from a list of measured and predicted phases of these elements, in the same method. Most of those were relaxed by a learned potential and then loosely by DFT, which in a few left the potential's cell as it was.", "In our tests the cohesive energies of 22 transition metals missed by 0.4 eV per atom on average, and a compound carries its elements' errors in proportion.", "The states at the Fermi level are averaged over about 0.1 eV.", "A label such as Pd1 counts that element's sites, in the structure's order.", "Our list of phases has no other structure of this formula, so none was compared."], "structure": {"cell": {"a": 4.469, "c": 10.281}, "sites": [["Sr", "2g", 0, 0.5, 0.2599], ["Mg", "1a", 0, 0, 0], ["Pd", "1c", 0.5, 0.5, 0.5], ["Pd", "1d", 0, 0, 0.5], ["Pd", "2g", 0, 0.5, 0.8632], ["Al", "1b", 0.5, 0.5, 0], ["Al", "2g", 0, 0.5, 0.6138]], "relaxed_in": "r²SCAN", "before_relaxation": {"source": "a calculated one from the Alexandria database", "space_group": "P-4m2", "cell": {"a": 4.477, "c": 10.392}, "sites": [["Sr", "2g", 0, 0.5, 0.2581], ["Mg", "1a", 0, 0, 0], ["Pd", "1c", 0.5, 0.5, 0.5], ["Pd", "1d", 0, 0, 0.5], ["Pd", "2g", 0, 0.5, 0.8631], ["Al", "1b", 0.5, 0.5, 0], ["Al", "2g", 0, 0.5, 0.6169]]}}, "values": {"formation_energy_eV_per_atom": -0.735, "energy_above_hull_meV_per_atom": 11, "cohesive_energy_eV_per_atom": 3.98, "band_gap_eV": 0.0, "states_at_fermi_level_per_eV_per_atom": 0.44, "unenhanced_sommerfeld_coefficient_mJ_per_K2_per_mol_of_atoms": 1.03, "density_g_per_cm3": 5.71, "volume_Å3_per_atom": 20.53, "magnetic_order": "none", "dimensions_of_bonding": 3, "is_polar": false, "nearest_neighbours_Å": {"Pd–Al": 2.52, "Mg–Pd": 2.64, "Sr–Pd": 3.33}, "neighbours": {"Sr": "8 Pd (4 at 3.33 and 4 at 3.40 Å), 6 Al (4 at 3.42 and 2 at 3.48 Å) and 2 Mg at 3.48 Å", "Mg": "4 Pd at 2.64 Å, 4 Al at 3.16 Å and 4 Sr at 3.48 Å [distorted cuboctahedron]", "Pd1 and Pd2": "4 Al at 2.52 Å, 4 Pd at 3.16 Å and 4 Sr at 3.33 Å", "Pd3": "3 Al (1 at 2.56 and 2 at 2.64 Å), 2 Mg at 2.64 Å and 4 Sr at 3.40 Å", "Al1": "4 Pd at 2.64 Å, 4 Mg at 3.16 Å and 4 Sr at 3.48 Å [distorted cuboctahedron]", "Al2": "5 Pd (4 at 2.52 and 1 at 2.56 Å) and 4 Sr at 3.42 Å"}, "shortest_distances_of_other_pairs_Å": {"Al–Al": 3.93}, "lowest_mixture_of_other_formulas": [{"formula": "Sr2Pd4Al5", "space_group": "Pnma", "share_of_atoms": 0.293, "formation_energy_eV_per_atom": -0.77, "structure_is_from": "the Materials Project"}, {"formula": "Sr2Pd2Al", "space_group": "C2/c", "share_of_atoms": 0.267, "formation_energy_eV_per_atom": -0.692, "structure_is_by_analogy": true}, {"formula": "SrPd3Al2", "space_group": "P6/mmm", "share_of_atoms": 0.24, "formation_energy_eV_per_atom": -0.858, "structure_is_by_analogy": true}, {"formula": "Mg3Pd2Al", "space_group": "Fd-3m", "share_of_atoms": 0.2, "formation_energy_eV_per_atom": -0.647, "structure_is_by_analogy": true}], "energy_above_that_mixture_meV_per_atom": 11}, "notes_on_the_results": {"notes": ["The formation energy is relative to fcc Sr (ferromagnetic in r²SCAN, unlike the real metal; the moments lower that metal by about 8 meV per Sr atom), hcp Mg, fcc Pd (ferromagnetic in r²SCAN, unlike the real metal; the moments lower that metal by about 10 meV per Pd atom) and fcc Al.", "The Sr₂Pd₂Al in the mixture lies 5 meV per atom below a measured form, which is in space group Fdd2 (COD 1561386).", "No lower state came from starting with parallel spins."]}, "run_times": {"relaxation_and_ground_state": ["The learned potential PET-MAD, first guess at the structure, which DFT may not use (10 atoms): 9 s on 4 vCPUs (Intel Xeon).", "r²SCAN single point, 5 runs (10 atoms): from 14 s (192 k-points, light settings) to 30 s (192 k-points, spin-polarised, light settings) on 4 vCPUs (AMD EPYC), summing to 1.8 min.", "r²SCAN relaxation (10 atoms, 196 k-points, 5 steps): 10 s on 16 vCPUs (AMD EPYC).", "r²SCAN single point with band energies (10 atoms, 256 k-points, bands at 121 k-points): 16 s on 16 vCPUs (AMD EPYC).", "Together these used 15 vCPU-minutes."]}}